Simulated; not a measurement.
{"formula": "Zr2Ru5B4", "space_group": "Pbam", "property": "relaxed structure and formation energy", "method": {"name": "r²SCAN", "program": "dft", "known_error": "On alloys and other crystals with few anions or none in our tests, it missed measured formation enthalpies by 0.05 eV per atom and volumes by 1.5% on average. Its competing phases and elements may have used any of our builds. Put on one zero, their energies agreed within 0.13 meV per atom in nine of ten, but about one magnetic run in fifty ended in another state."}, "notes": ["A learned potential took the relaxation's first steps, and DFT finished it. No distortion of lower symmetry was looked for, except any that an order of spins or orbitals brings, so the crystal may be unstable against one.", "The hull is built from a list of measured and predicted phases of these elements, in the same method. Most of those were relaxed by a learned potential and then loosely by DFT, which in a few left the potential's cell as it was.", "In our tests the cohesive energies of 22 transition metals missed by 0.4 eV per atom on average, and a compound carries its elements' errors in proportion.", "The states at the Fermi level are averaged over about 0.1 eV.", "A label such as Ru1 counts that element's sites, in the structure's order.", "Our list of phases has no other structure of this formula, so none was compared."], "structure": {"cell": {"a": 8.848, "b": 9.87, "c": 2.995}, "sites": [["Zr", "4g", 0.1672, 0.1809, 0], ["Ru", "2b", 0, 0, 0.5], ["Ru", "4h", 0.0844, 0.7333, 0.5], ["Ru", "4h", 0.1804, 0.4447, 0.5], ["B", "4g", 0.0304, 0.5839, 0], ["B", "4g", 0.1428, 0.8976, 0]], "relaxed_in": "r²SCAN", "before_relaxation": {"source": "a guess, made by putting other elements into another crystal's structure, and relaxing or resizing it with learned potentials", "space_group": "Pbam", "cell": {"a": 8.821, "b": 9.8, "c": 3.019}, "sites": [["Zr", "4g", 0.1659, 0.181, 0], ["Ru", "2b", 0, 0, 0.5], ["Ru", "4h", 0.0848, 0.7315, 0.5], ["Ru", "4h", 0.1832, 0.4446, 0.5], ["B", "4g", 0.03, 0.583, 0], ["B", "4g", 0.1433, 0.8979, 0]]}}, "values": {"formation_energy_eV_per_atom": -0.605, "energy_above_hull_meV_per_atom": 0, "cohesive_energy_eV_per_atom": 6.75, "band_gap_eV": 0.0, "states_at_fermi_level_per_eV_per_atom": 0.36, "unenhanced_sommerfeld_coefficient_mJ_per_K2_per_mol_of_atoms": 0.85, "density_g_per_cm3": 9.28, "volume_Å3_per_atom": 11.89, "magnetic_order": "none", "dimensions_of_bonding": 3, "is_polar": false, "nearest_neighbours_Å": {"B–B": 1.74, "Ru–B": 2.16, "Zr–Ru": 2.71}, "neighbours": {"Zr": "10 Ru at 2.71 to 3.08 Å, 5 B at 2.72 to 2.91 Å and 2 Zr at 3.00 Å", "Ru1": "4 B at 2.20 Å, 6 Ru (2 at 2.74, 2 at 2.88 and 2 at 3.00 Å) and 4 Zr at 2.76 Å", "Ru2": "4 B (2 at 2.16 and 2 at 2.27 Å), 4 Zr (2 at 2.71 and 2 at 2.81 Å) and 6 Ru at 2.74 to 3.00 Å", "Ru3": "6 B (2 at 2.22, 2 at 2.41 and 2 at 2.43 Å), 6 Ru at 2.88 to 3.00 Å and 4 Zr (2 at 3.01 and 2 at 3.08 Å)", "B1": "1 B at 1.74 Å, 6 Ru (2 at 2.16, 2 at 2.41 and 2 at 2.43 Å) and 2 Zr at 2.84 and 2.91 Å", "B2": "6 Ru (2 at 2.20, 2 at 2.22 and 2 at 2.27 Å) and 3 Zr (1 at 2.72, 1 at 2.80 and 1 at 2.85 Å)"}, "lowest_mixture_of_other_formulas": [{"formula": "Zr3Ru5B2", "space_group": "P4/mbm", "share_of_atoms": 0.505, "formation_energy_eV_per_atom": -0.678, "structure_is_from": "Alexandria"}, {"formula": "RuB", "space_group": "P-6m2", "share_of_atoms": 0.404, "formation_energy_eV_per_atom": -0.356, "structure_is_by_analogy": true}, {"formula": "ZrB2", "space_group": "P6/mmm", "share_of_atoms": 0.091, "formation_energy_eV_per_atom": -1.063, "structure_is_from": "the Materials Project"}], "energy_above_that_mixture_meV_per_atom": -22}, "notes_on_the_results": {"notes": ["The formation energy is relative to ω-Zr (lower in r²SCAN than its usual form), hcp Ru and α-rhombohedral B.", "The relaxed crystal is itself among the listed phases, one built by analogy with a form of Sc₂Ru₅B₄.", "No lower state came from starting with parallel or opposed spins."]}, "run_times": {"relaxation_and_ground_state": ["The learned potential PET-MAD, first guess at the structure, which DFT may not use (22 atoms): 13 s on 4 vCPUs (AMD EPYC).", "r²SCAN single point, 2 runs (22 atoms): 18 s (120 k-points, light settings) and 42 s (40 k-points, spin-polarised) on 4 vCPUs (Intel Xeon).", "r²SCAN single point, 9 runs: from 7 s (22 atoms, 120 k-points, spin-polarised, light settings) to 62 s (44 atoms, 60 k-points, spin-polarised, light settings) on 16 vCPUs, summing to 3.2 min.", "r²SCAN relaxation (22 atoms, 162 k-points, 7 steps): 23 s on 16 vCPUs (Intel Xeon).", "r²SCAN single point with band energies (22 atoms, 180 k-points, bands at 183 k-points): 18 s on 16 vCPUs (AMD EPYC).", "Together these used 67 vCPU-minutes."]}}